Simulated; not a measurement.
{"formula": "CaRhZnGe2", "space_group": "I-4m2", "property": "relaxed structure and formation energy", "method": {"name": "r²SCAN", "program": "dft", "known_error": "On alloys and other crystals with few anions or none in our tests, it missed measured formation enthalpies by 0.05 eV per atom and volumes by 1.5% on average. Its competing phases and elements may have used any of our builds. Put on one zero, their energies agreed within 0.13 meV per atom in nine of ten, but about one magnetic run in fifty ended in another state."}, "notes": ["A learned potential took the relaxation's first steps, and DFT finished it. No distortion of lower symmetry was looked for, except any that an order of spins or orbitals brings, so the crystal may be unstable against one.", "The hull is built from a list of measured and predicted phases of these elements, in the same method. Most of those were relaxed by a learned potential and then loosely by DFT, which in a few left the potential's cell as it was.", "In our tests the cohesive energies of 22 transition metals missed by 0.4 eV per atom on average, and a compound carries its elements' errors in proportion.", "The states at the Fermi level are averaged over about 0.1 eV.", "The formation energy is relative to fcc Ca, fcc Rh, hcp Zn and diamond Ge.", "Our list of phases has no other structure of this formula, so none was compared."], "values": {"formation_energy_eV_per_atom": -0.559, "energy_above_hull_meV_per_atom": 71, "cohesive_energy_eV_per_atom": 3.91, "band_gap_eV": 0.0, "states_at_fermi_level_per_eV_per_atom": 0.51, "unenhanced_sommerfeld_coefficient_mJ_per_K2_per_mol_of_atoms": 1.2, "density_g_per_cm3": 6.47, "volume_Å3_per_atom": 18.15, "magnetic_order": "none", "dimensions_of_bonding": 3, "is_polar": false, "nearest_neighbours_Å": {"Rh–Ge": 2.49, "Zn–Ge": 2.49, "Ca–Ge": 3.18}, "neighbours": {"Ca": "8 Ge at 3.18 Å, 4 Rh at 3.37 Å and 4 Zn at 3.37 Å", "Rh": "4 Ge at 2.49 Å, 4 Zn at 2.92 Å and 4 Ca at 3.37 Å", "Zn": "4 Ge at 2.49 Å, 4 Rh at 2.92 Å and 4 Ca at 3.37 Å", "Ge": "2 Rh at 2.49 Å, 2 Zn at 2.49 Å, 1 Ge at 2.54 Å and 4 Ca at 3.18 Å"}, "lowest_mixture_of_other_formulas": [{"formula": "CaRh2Ge2", "space_group": "I4/mmm", "share_of_atoms": 0.458, "formation_energy_eV_per_atom": -0.867, "structure_is_from": "the Materials Project"}, {"formula": "CaZnGe", "space_group": "P6_3/mmc", "share_of_atoms": 0.325, "formation_energy_eV_per_atom": -0.624, "structure_is_from": "the Materials Project"}, {"formula": "Rh2Zn11", "space_group": "I-43m", "share_of_atoms": 0.108, "formation_energy_eV_per_atom": -0.275, "structure_is_from": "the Materials Project"}, {"formula": "Ge", "share_of_atoms": 0.108}], "energy_above_that_mixture_meV_per_atom": 71}, "structure": {"cell": {"a": 4.123, "c": 10.678}, "sites": [["Ca", "2a", 0, 0, 0], ["Rh", "2c", 0, 0.5, 0.25], ["Zn", "2d", 0, 0.5, 0.75], ["Ge", "4e", 0, 0, 0.3812]], "relaxed_in": "r²SCAN", "before_relaxation": {"source": "a calculated one from the Alexandria database", "space_group": "I-4m2", "cell": {"a": 4.164, "c": 10.758}, "sites": [["Ca", "2a", 0, 0, 0], ["Rh", "2c", 0, 0.5, 0.25], ["Zn", "2d", 0, 0.5, 0.75], ["Ge", "4e", 0, 0, 0.3816]]}}, "notes_on_the_results": {"notes": ["No lower state came from starting with parallel or opposed spins."]}, "run_times": {"relaxation_and_ground_state": ["The learned potential PET-MAD, first guess at the structure, which DFT may not use (5 atoms): 17 s on 4 vCPUs (AMD EPYC).", "r²SCAN single point, 10 runs: from 6 s (5 atoms, 392 k-points, light settings) to 20 s (10 atoms, 200 k-points, spin-polarised, light settings) on 4 vCPUs (AMD EPYC), summing to 1.8 min.", "r²SCAN single point (10 atoms, 288 k-points, spin-polarised, light settings): 12 s on 16 vCPUs (AMD EPYC).", "r²SCAN relaxation (5 atoms, 400 k-points, 5 steps): 11 s on 4 vCPUs (AMD EPYC).", "r²SCAN single point with band energies (5 atoms, 512 k-points, bands at 210 k-points): 20 s on 4 vCPUs (AMD EPYC).", "Together these used 13 vCPU-minutes."]}}